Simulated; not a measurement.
{"formula": "TiPt3", "space_group": "P6_3/mmc", "property": "Bader charges", "method": {"name": "r²SCAN, with Bader's analysis of the density", "program": "our DFT code", "known_error": "In our tests on over 100 crystals, our DFT code's and VASP's mean charges of an element differed by 0.01 e in the median, and by about 0.3 e at most, in perchlorates, where our DFT code's match a calculation with all the electrons."}, "notes": ["A Bader charge is not an oxidation state: in a salt it's usually smaller, and in an alloy it also counts how the atoms share the space.", "Our own script averages the atoms' charges, and gives any maximum of the density on a bond between two like atoms of a non-metal or metalloid to those atoms.", "Electrons between the atoms, as in an electride, count as an atom's unless the density has a maximum there.", "The values leave out spin–orbit coupling.", "The remaining notes are on the crystal's structure and ground state.", "A crystal with this formula and space group has been made, but this one began from another, predicted structure, and needn't have the same arrangement of atoms."], "structure": {"cell": {"a": 5.568, "c": 4.489}, "sites": [["Ti", "2c", "1/3", "2/3", 0.25], ["Pt", "6h", 0.8327, 0.6654, 0.25]], "relaxed_in": "r²SCAN", "starting_structure": "a calculated one from the Materials Project"}, "values": {"mean_charges_e": {"Ti": 1.7, "Pt": -0.57}, "mean_basin_volumes_Å3": {"Ti": 8.8, "Pt": 17.2}}, "ground_state": {"method": "r²SCAN", "program": "our DFT code", "energy_above_hull_meV_per_atom": 14, "magnetic_order": "none"}, "notes_on_the_results": {"notes": ["The remaining notes are on the crystal's structure and ground state.", "The crystal lies 14 meV per atom above another structure of this formula, one from the Materials Project in space group P-3m1."]}, "run_times": {"this_property": ["Our DFT code, r²SCAN single point with Bader charges (8 atoms, 891 k-points): 36 s on 4 vCPUs (Intel Xeon)."]}}